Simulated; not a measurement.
{"formula": "K2TaF7", "space_group": "Pnma", "property": "refractive index and optical absorption", "method": {"name": "r²SCAN by independent particles, moved to HSE06's gap, without excitons, local fields, phonons or spin–orbit coupling", "program": "dft", "known_error": "In our tests on 54 crystals with direct gaps over 1.2 eV, it missed the refractive index measured below the gap by 3% on average, while Abbe numbers were about a quarter too high, and absorption near the edge was often only half the measured."}, "notes": ["The onsets share the error of HSE06's gap. We have no test on such crystals, and in our tests on other compounds of early transition metals HSE06 was usually wider than the measured gap, mostly an edge of absorption, by 0.4 to 1.0 eV.", "The remaining notes are on the crystal's structure and ground state.", "A real form can lie above another if it is made at high pressure or temperature. DFT can also misrank two forms, as r²SCAN puts rutile above anatase, and hcp Co above bcc.", "The gap of a halide in r²SCAN is typically 25 to 35% too narrow, by our tests."], "values": {"refractive_index_at_long_wavelengths": 1.45, "electronic_permittivity": 2.11, "refractive_index_at_589_nm": 1.46, "refractive_index_at_589_nm_by_polarisation": {"along a": 1.46, "along b": 1.47, "along c": 1.46}, "birefringence_at_long_wavelengths": 0.012, "birefringence_at_589_nm": 0.013, "abbe_number": 82, "onset_of_direct_absorption_at_1_per_μm_eV": 8.03, "onset_above_band_gap_eV": 0.13, "onset_of_direct_absorption_at_10_per_μm_eV": 8.66, "direct_absorption_at_589_nm_per_μm": 0, "efficiency_of_an_ideal_solar_cell_0.5_μm_thick_by_direct_absorption_percent": 0.0}, "measured": ["Measured on K2TaF7 (P21/c): refractive index 1.417 (single crystal, at 589 nm, middle principal value).", "Measured on K2TaF7 (P21/c): refractive index 1.414 (single crystal, at 589 nm, least principal value).", "Measured on K2TaF7 (P21/c): refractive index 1.418 (single crystal, at 589 nm, greatest principal value)."], "structure": {"cell": {"a": 9.963, "b": 5.748, "c": 11.282}, "sites": [["K", "4c", 0.023, 0.25, 0.1678], ["K", "4c", 0.1208, 0.25, 0.5555], ["Ta", "4c", 0.2541, 0.25, 0.8829], ["F", "4c", 0.3591, 0.25, 0.0319], ["F", "8d", 0.1013, 0.5287, 0.3487], ["F", "8d", 0.1522, 0.0284, 0.9795], ["F", "8d", 0.175, 0.0438, 0.7646]], "relaxed_in": "r²SCAN", "starting_structure": "a calculated one from the Materials Project"}, "ground_state": {"method": "r²SCAN", "program": "dft", "energy_above_hull_meV_per_atom": 11, "magnetic_order": "none"}, "notes_on_the_results": {"notes": ["Every transition is moved up by 1.57 eV, which makes the least direct gap 7.90 eV, as in HSE06. That is also its band gap.", "The transition across r²SCAN's least direct gap, at Γ, is weak: its Kane energy 2|p|²/m is 0.02 eV, as a mean over polarisations (0.01 along a, 0.01 along b and 0.03 along c). Several states lie at each end, and the Kane energy is summed over those at one end. The first transition at that point whose mean Kane energy is 1 eV or more lies 0.95 eV higher.", "Some polarisation reaches 1 per μm at 7.98 eV, and at 8.06 eV all of them do, a spread of 0.09 eV. By axis, it is first reached at 8.05 eV along a, 7.98 eV along b and 8.06 eV along c.", "Up to 15 eV, the mean ε₂, smoothed by 0.1 eV, has 5 peaks, of which the lowest in energy and the most prominent are 2.7 at 9.6 eV, 2.3 at 11.8 eV, 2.7 at 12.3 eV and 2.3 at 13.2 eV.", "The remaining notes are on the crystal's structure and ground state.", "The crystal lies 11 meV per atom above another structure of this formula, a measured one (COD 1530889) in space group P2_1/c."]}, "run_times": {"this_property": ["HSE06 single point with band energies (40 atoms, 8 k-points, bands at 4 k-points): 31 s on 32 vCPUs (Intel Xeon).", "r²SCAN single point with independent-particle optics (40 atoms, 45 k-points, 321 bands, k·p interpolation between the k-points): 97 s on 16 vCPUs (Intel Xeon).", "r²SCAN single point with independent-particle optics (40 atoms, 45 k-points, 1 k-point for the optics, 108 empty bands): 49 s on 16 vCPUs (Intel Xeon).", "Together these used 55 vCPU-minutes."]}}